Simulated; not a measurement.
{"series": "recombinative desorption, as the reaction changes (crystal: Ge; face: (001)-2×1; cover of the other sites: H; site: the two atoms of one dimer; site's atoms: Ge and Si)", "what_changes": "the reaction", "about": "These values are gathered from the members' own records, and the series may have further members that aren't given here. A pair of members is compared in the methods that have both. The methods disagree on it if two put it in opposite orders, each by more than any stated margin, and it's otherwise too close to tell if one is within that margin. Signs are counted likewise. A percentage is null where the mean size is within the margin. Agreement between methods doesn't show that they're right.", "quantities": [{"quantity": "the barrier from the lowest earlier minimum on the surface to the saddle, in eV", "methods_and_checks": ["Plane-wave PAW DFT on slabs in the DFT code, with no zero-point terms. A learned potential proposed the structures, r²SCAN+rVV10 converged them, and any other method is a single point on those. This sort of step missed our check against measurements. Against 6 measured barriers to the desorption of H₂ from Si, Ge and diamond, and of HCl and HBr from Ge, with zero-point terms added and the lowest of our mechanisms for each, r²SCAN+rVV10 was off by 0.33 eV on average (15% of their mean size), and too high in 4. On the same structures the error was 0.34 eV (15%) in HSE06-D3(BJ), 0.43 eV (19%) in rev-vdW-DF2, 0.49 eV (21%) in RPBE. Of 8 differences over 0.3 eV between those cases, r²SCAN+rVV10 had the right sign in 8, and was off by 0.63 eV (39%) on average. Most of the references rest on desorption peaks with an assumed prefactor, and are uncertain by about 15%. The largest misses, on diamond, are each for one mechanism. RPBE has no dispersion term, so can put a state that dispersion binds, as it does a large adsorbed molecule, far too high. The methods' agreement is therefore also counted without it. A value “on a cluster” is a hybrid's on the slab, corrected to the named method on a cluster that is cut from it, and so isn't independent of that hybrid's."], "members": [{"member": "Cl* + H* → HCl(g), at the two atoms of one dimer (Ge–Cl and Si–H)", "note": "Its own record lists a doubt. Its saddle is very loose, or another motion's.", "r²SCAN+rVV10": 2.33, "HSE06-D3(BJ)": 2.26, "rev-vdW-DF2": 2.01, "RPBE": 1.98, "ωB97M-V on a cluster": 2.33}, {"member": "H* + H* → H₂(g), at the two atoms of one dimer (Ge–H and Si–H)", "note": "Its own record lists a doubt.", "r²SCAN+rVV10": 2.22, "HSE06-D3(BJ)": 2.22, "rev-vdW-DF2": 1.96, "RPBE": 2.0, "ωB97M-V on a cluster": 2.45}], "agreement": {"margin": 0.03, "all methods but RPBE and ωB97M-V on a cluster": {"on_each_member's_sign": {"agree": 2, "disagree": 0}, "on_each_pair's_order": {"agree": 1, "disagree": 0}}, "all methods": {"on_each_member's_sign": {"agree": 2, "disagree": 0}, "on_each_pair's_order": {"agree": 0, "disagree": 1}}, "HSE06-D3(BJ) against r²SCAN+rVV10": {"on_each_member's_sign": {"agree": 2, "disagree": 0}, "on_each_pair's_order": {"agree": 1, "disagree": 0}, "mean_difference": -0.035, "mean_absolute_difference_as_percent_of_the_mean_size": 1.5, "mean_absolute_difference_in_changes_between_members_as_percent_of_their_mean_size": 63.6}, "rev-vdW-DF2 against r²SCAN+rVV10": {"on_each_member's_sign": {"agree": 2, "disagree": 0}, "on_each_pair's_order": {"agree": 1, "disagree": 0}, "mean_difference": -0.29, "mean_absolute_difference_as_percent_of_the_mean_size": 12.7, "mean_absolute_difference_in_changes_between_members_as_percent_of_their_mean_size": 54.5}, "RPBE against r²SCAN+rVV10": {"on_each_member's_sign": {"agree": 2, "disagree": 0}, "on_each_pair's_order": {"agree": 0, "disagree": 0, "too_close_to_tell": 1}, "mean_difference": -0.285, "mean_absolute_difference_as_percent_of_the_mean_size": 12.5, "mean_absolute_difference_in_changes_between_members_as_percent_of_their_mean_size": 118.2}, "ωB97M-V on a cluster against r²SCAN+rVV10": {"on_each_member's_sign": {"agree": 2, "disagree": 0}, "on_each_pair's_order": {"agree": 0, "disagree": 1}, "mean_difference": 0.115, "mean_absolute_difference_as_percent_of_the_mean_size": 5.1, "mean_absolute_difference_in_changes_between_members_as_percent_of_their_mean_size": 209.1}}}, {"quantity": "the largest rise on the whole way from the reactants to the products, any desorption included, in eV", "methods_and_checks": ["Plane-wave PAW DFT on slabs in the DFT code, with no zero-point terms. A learned potential proposed the structures, r²SCAN+rVV10 converged them, and any other method is a single point on those. This sort of step missed our check against measurements. Against 6 measured barriers to the desorption of H₂ from Si, Ge and diamond, and of HCl and HBr from Ge, with zero-point terms added and the lowest of our mechanisms for each, r²SCAN+rVV10 was off by 0.33 eV on average (15% of their mean size), and too high in 4. On the same structures the error was 0.34 eV (15%) in HSE06-D3(BJ), 0.43 eV (19%) in rev-vdW-DF2, 0.49 eV (21%) in RPBE. Of 8 differences over 0.3 eV between those cases, r²SCAN+rVV10 had the right sign in 8, and was off by 0.63 eV (39%) on average. Most of the references rest on desorption peaks with an assumed prefactor, and are uncertain by about 15%. The largest misses, on diamond, are each for one mechanism. RPBE has no dispersion term, so can put a state that dispersion binds, as it does a large adsorbed molecule, far too high. The methods' agreement is therefore also counted without it. A value “on a cluster” is a hybrid's on the slab, corrected to the named method on a cluster that is cut from it, and so isn't independent of that hybrid's."], "members": [{"member": "Cl* + H* → HCl(g), at the two atoms of one dimer (Ge–Cl and Si–H)", "note": "Its own record lists a doubt.", "r²SCAN+rVV10": 2.46, "HSE06-D3(BJ)": 2.41, "rev-vdW-DF2": 2.09, "RPBE": 1.99, "ωB97M-V on a cluster": 2.5}, {"member": "H* + H* → H₂(g), at the two atoms of one dimer (Ge–H and Si–H)", "note": "Its own record lists a doubt.", "r²SCAN+rVV10": 2.22, "HSE06-D3(BJ)": 2.22, "rev-vdW-DF2": 1.96, "RPBE": 2.0, "ωB97M-V on a cluster": 2.45}], "agreement": {"margin": 0.03, "all methods but RPBE and ωB97M-V on a cluster": {"on_each_member's_sign": {"agree": 2, "disagree": 0}, "on_each_pair's_order": {"agree": 1, "disagree": 0}}, "all methods": {"on_each_member's_sign": {"agree": 2, "disagree": 0}, "on_each_pair's_order": {"agree": 0, "disagree": 0, "too_close_to_tell": 1}}, "HSE06-D3(BJ) against r²SCAN+rVV10": {"on_each_member's_sign": {"agree": 2, "disagree": 0}, "on_each_pair's_order": {"agree": 1, "disagree": 0}, "mean_difference": -0.025, "mean_absolute_difference_as_percent_of_the_mean_size": 1.1, "mean_absolute_difference_in_changes_between_members_as_percent_of_their_mean_size": 20.8}, "rev-vdW-DF2 against r²SCAN+rVV10": {"on_each_member's_sign": {"agree": 2, "disagree": 0}, "on_each_pair's_order": {"agree": 1, "disagree": 0}, "mean_difference": -0.315, "mean_absolute_difference_as_percent_of_the_mean_size": 13.5, "mean_absolute_difference_in_changes_between_members_as_percent_of_their_mean_size": 45.8}, "RPBE against r²SCAN+rVV10": {"on_each_member's_sign": {"agree": 2, "disagree": 0}, "on_each_pair's_order": {"agree": 0, "disagree": 0, "too_close_to_tell": 1}, "mean_difference": -0.345, "mean_absolute_difference_as_percent_of_the_mean_size": 14.7, "mean_absolute_difference_in_changes_between_members_as_percent_of_their_mean_size": 104.2}, "ωB97M-V on a cluster against r²SCAN+rVV10": {"on_each_member's_sign": {"agree": 2, "disagree": 0}, "on_each_pair's_order": {"agree": 1, "disagree": 0}, "mean_difference": 0.135, "mean_absolute_difference_as_percent_of_the_mean_size": 5.8, "mean_absolute_difference_in_changes_between_members_as_percent_of_their_mean_size": 79.2}}}, {"quantity": "the reaction energy, in eV", "methods_and_checks": ["Plane-wave PAW DFT on slabs in the DFT code, with no zero-point terms. A learned potential proposed the structures, r²SCAN+rVV10 converged them, and any other method is a single point on those. This sort of step missed our check against measurements. Against 6 measured barriers to the desorption of H₂ from Si, Ge and diamond, and of HCl and HBr from Ge, with zero-point terms added and the lowest of our mechanisms for each, r²SCAN+rVV10 was off by 0.33 eV on average (15% of their mean size), and too high in 4. On the same structures the error was 0.34 eV (15%) in HSE06-D3(BJ), 0.43 eV (19%) in rev-vdW-DF2, 0.49 eV (21%) in RPBE. Of 8 differences over 0.3 eV between those cases, r²SCAN+rVV10 had the right sign in 8, and was off by 0.63 eV (39%) on average. Most of the references rest on desorption peaks with an assumed prefactor, and are uncertain by about 15%. The largest misses, on diamond, are each for one mechanism. RPBE has no dispersion term, so can put a state that dispersion binds, as it does a large adsorbed molecule, far too high. The methods' agreement is therefore also counted without it. A value “on a cluster” is a hybrid's on the slab, corrected to the named method on a cluster that is cut from it, and so isn't independent of that hybrid's."], "members": [{"member": "Cl* + H* → HCl(g), at the two atoms of one dimer (Ge–Cl and Si–H)", "note": "Its own record lists a doubt.", "r²SCAN+rVV10": 2.46, "HSE06-D3(BJ)": 2.41, "rev-vdW-DF2": 2.09, "RPBE": 1.82, "ωB97M-V on a cluster": 2.5}, {"member": "H* + H* → H₂(g), at the two atoms of one dimer (Ge–H and Si–H)", "note": "Its own record lists a doubt.", "r²SCAN+rVV10": 1.75, "HSE06-D3(BJ)": 1.74, "rev-vdW-DF2": 1.36, "RPBE": 1.25, "ωB97M-V on a cluster": 1.85}], "agreement": {"margin": 0.03, "all methods but RPBE and ωB97M-V on a cluster": {"on_each_member's_sign": {"agree": 2, "disagree": 0}, "on_each_pair's_order": {"agree": 1, "disagree": 0}}, "all methods": {"on_each_member's_sign": {"agree": 2, "disagree": 0}, "on_each_pair's_order": {"agree": 1, "disagree": 0}}, "HSE06-D3(BJ) against r²SCAN+rVV10": {"on_each_member's_sign": {"agree": 2, "disagree": 0}, "on_each_pair's_order": {"agree": 1, "disagree": 0}, "mean_difference": -0.03, "mean_absolute_difference_as_percent_of_the_mean_size": 1.4, "mean_absolute_difference_in_changes_between_members_as_percent_of_their_mean_size": 5.6}, "rev-vdW-DF2 against r²SCAN+rVV10": {"on_each_member's_sign": {"agree": 2, "disagree": 0}, "on_each_pair's_order": {"agree": 1, "disagree": 0}, "mean_difference": -0.38, "mean_absolute_difference_as_percent_of_the_mean_size": 18.1, "mean_absolute_difference_in_changes_between_members_as_percent_of_their_mean_size": 2.8}, "RPBE against r²SCAN+rVV10": {"on_each_member's_sign": {"agree": 2, "disagree": 0}, "on_each_pair's_order": {"agree": 1, "disagree": 0}, "mean_difference": -0.57, "mean_absolute_difference_as_percent_of_the_mean_size": 27.1, "mean_absolute_difference_in_changes_between_members_as_percent_of_their_mean_size": 19.7}, "ωB97M-V on a cluster against r²SCAN+rVV10": {"on_each_member's_sign": {"agree": 2, "disagree": 0}, "on_each_pair's_order": {"agree": 1, "disagree": 0}, "mean_difference": 0.07, "mean_absolute_difference_as_percent_of_the_mean_size": 3.3, "mean_absolute_difference_in_changes_between_members_as_percent_of_their_mean_size": 8.5}}}]}